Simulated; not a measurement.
{"formula": "MgIn2Ga", "space_group": "P4/mmm", "property": "plasma frequency and Fermi velocity", "method": {"name": "r²SCAN", "program": "The DFT code and BoltzTraP2 26.3.1", "known_error": "In our tests on 28 metals, its plasma frequencies missed the measured ones by 13% in the median and were mostly too high, most of all in the magnets Fe and FeSn, at 1.7 and 2.6 times the measured."}, "notes": ["BoltzTraP2 interpolated the bands from 224 irreducible k-points. The sums over the Fermi surface are at 300 K, without spin–orbit coupling. The plasma frequency is Drude's, unscreened. All electrons are taken to have one mean free path λ, which isn't calculated. Correlations that make electrons heavier are left out."], "structure": {"cell": {"a": 4.452, "c": 4.489}, "sites": [["Mg", "1a", 0, 0, 0], ["In", "2e", 0, 0.5, 0.5], ["Ga", "1c", 0.5, 0.5, 0]], "relaxed_in": "r²SCAN", "starting_structure": "a calculated one from the Alexandria database"}, "values": {"plasma_frequency_eV": 9.07, "rms_fermi_velocity_1e5_m_per_s": 14.1, "resistivity_times_mean_free_path_1e-16_ohm_m2": 8.92, "lowest_plasma_frequency_eV": 9.04, "highest_plasma_frequency_eV": 9.09, "resistivity_times_mean_free_path_along_best_axis_1e-16_ohm_m2": 8.91, "resistivity_times_mean_free_path_along_worst_axis_1e-16_ohm_m2": 8.93}, "ground_state": {"method": "r²SCAN", "program": "dft", "energy_above_hull_meV_per_atom": 74, "magnetic_order": "none"}, "notes_on_the_results": {"notes": ["The plasma frequency is 9.09 eV in the ab plane and 9.04 along c, with a root mean square of 9.07. On their own k-mesh, these sums have 0.35 states per eV and atom at the Fermi level.", "The resistivity times λ is 8.91 × 10⁻¹⁶ Ω m² in the ab plane and 8.93 along c, with a harmonic mean of 8.92."]}, "run_times": {"this_property": ["r²SCAN single point with band energies, 3 runs (4 atoms, 490 k-points): from 10 s (bands at 100 k-points) to 23 s (bands at 320 k-points) on 4 vCPUs (Intel Xeon), summing to 45 s.", "BoltzTraP2, band interpolation and Boltzmann transport, 2 runs (4 atoms, 6 bands): 7 s (100 irreducible k-points) and 8 s (224 irreducible k-points) on 4 vCPUs (AMD EPYC).", "Together these used 4.0 vCPU-minutes."]}}